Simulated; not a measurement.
{"formula": "Sb3Te", "space_group": "Cmcm", "property": "orbital make-up of the electronic states", "method": {"name": "r²SCAN+rVV10, with Löwdin's projections of the states", "program": "our DFT code", "known_error": "In our tests on 61 crystals, our DFT code and VASP agreed within 0.05 eV on a centre and 1 point on a share nine times in ten, but another choice of orbitals often changes a share by 10 to 60% of itself, and typically moves a centre by 0.1 eV, or by 0.3 for an early metal's d and 0.7 for a metal's p."}, "notes": ["Our DFT code projects the states on free atoms' orbitals, made orthogonal by Löwdin's method, and our own script averages over energy, so counts and shares are approximate.", "A shell's centre is the mean energy of the middle 80% of its filled states, over all its element's atoms, and its marks are the means around their 10% and 90% points. Its count includes its share of the bonds, so a formally empty shell has one too.", "Energies are from the Fermi level, and states are counted down to −17 eV. A shell may have gaps between its marks, so its centre is a mean and needn't be a level. Weight in a distant band can pull a mark far out, and the centre too.", "Densities of states are of both spins, and are converged to about 5%, except beside narrow peaks and in dips. Those at the Fermi level are averaged over about 0.1 eV, so beside a steep edge they take in its tail.", "The rest of the states lies in shells that aren't named, such as most elements' outer s, or in no orbital, as between the atoms.", "These states are calculated without spin–orbit coupling, which would split Sb 5p and Te 5p."], "values": {"filled_shells": {"Sb 5s": {"electrons_per_atom": 1.8, "centre_eV": -9.27, "lower_mark_eV": -11.7, "upper_mark_eV": -3.9}, "Sb 5p": {"electrons_per_atom": 3.1, "centre_eV": -3.27, "lower_mark_eV": -8.1, "upper_mark_eV": -0.8}, "Te 5s": {"electrons_per_atom": 1.9, "centre_eV": -11.74, "lower_mark_eV": -13.4, "upper_mark_eV": -6.3}, "Te 5p": {"electrons_per_atom": 4.1, "centre_eV": -3.54, "lower_mark_eV": -7.1, "upper_mark_eV": -1.1}}, "states_at_the_fermi_level_per_eV_per_atom": 0.48, "mean_states_per_eV_per_atom_in_ranges_from_the_fermi_level": {"−1.5 to 0 eV": 0.45, "−0.3 to 0 eV": 0.45, "0 to 0.3 eV": 0.39, "0 to 1.5 eV": 0.48}, "shares_at_the_fermi_level_percent": {"Sb 5p": 67, "Te 5p": 19, "Sb 5s": 9, "Te 5s": 2, "the rest": 3}, "states_at_the_fermi_level_per_eV_per_atom_of_its_element": {"Sb 5s": 0.058, "Sb 5p": 0.42, "Te 5s": 0.045, "Te 5p": 0.36}}, "structure": {"cell": {"a": 8.911, "b": 8.964, "c": 6.134}, "sites": [["Sb", "4c", 0, 0.0183, 0.25], ["Sb", "8g", 0.2395, 0.24, 0.25], ["Te", "4c", 0, 0.4983, 0.25]], "relaxed_in": "r²SCAN+rVV10", "starting_structure": "a calculated one from the Alexandria database"}, "ground_state": {"method": "r²SCAN+rVV10", "program": "our DFT code", "energy_above_hull_meV_per_atom": 93, "magnetic_order": "none"}, "notes_on_the_results": {"notes": ["Within 1.5 eV of the Fermi level the density of states, per eV and atom and averaged over about 0.1 eV, is highest (0.59) at the upper end of that range. Within 1.5 eV of the Fermi level it is lowest (0.38) at +0.25 eV."]}, "run_times": {"this_property": ["Our DFT code, r²SCAN+rVV10 single point with density of states (8 atoms, 6×6×6 k-mesh, 11×11×11 k-mesh for the density of states): 28 s on 16 vCPUs (AMD EPYC)."]}}